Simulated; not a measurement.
{"series": "PH* → H* + P*, on the clean faces of conductors", "what_changes": "the face", "about": "These values are gathered from the members' own records, and the series may have further members that aren't given here. A pair of members is compared in the methods that have both. The methods disagree on it if two put it in opposite orders, each by more than any stated margin, and it's otherwise too close to tell if one is within that margin. Signs are counted likewise. A percentage is null where the mean size is within the margin. Agreement between methods doesn't show that they're right.", "quantities": [{"quantity": "the reaction's energy, in eV", "methods_and_checks": ["Plane-wave PAW DFT. rev-vdW-DF2 made the structures and vibrations, from starts that learned potentials proposed, and r²SCAN+rVV10, optB88-vdW and RPBE are single points on those structures. optB88-vdW is close kin to rev-vdW-DF2, so their agreement shows little, and RPBE has no dispersion, so it binds large fragments too weakly. A star marks what is adsorbed. Each fragment is alone in its cell on a clean face, where a film that grows is crowded and rough. Energies are electronic, with no zero-point energy unless they say so. Against 9 binding energies of H, O and small molecules on Ru, Rh and Ir, derived from measurements, the mean absolute error was 0.33 eV (29% of the mean size) in rev-vdW-DF2, 0.49 (43%) in r²SCAN+rVV10, 0.33 (29%) in optB88-vdW and 0.29 (25%) in RPBE. In rev-vdW-DF2, all of them were too strong. RPBE's error is mostly that of NH₃ and two alkanes, which it binds too weakly or not at all. In rev-vdW-DF2, 7 differences between them of over 0.2 eV (0.61 on average) were 25% off, and 100% had the right sign. So rev-vdW-DF2 missed our pass mark (0.2 eV and 25%, with differences under 50% off and 85% right in sign). Trends between faces are barely tested. No measured case had a halogen, a precursor or a large ligand, or was on Mo or a compound."], "members": [{"member": "Co(0001)", "rev-vdW-DF2": -0.56, "r²SCAN+rVV10": -0.5, "optB88-vdW": -0.55, "RPBE": -0.48}, {"member": "CoAl(110)", "rev-vdW-DF2": -0.71, "r²SCAN+rVV10": -0.67, "optB88-vdW": -0.69, "RPBE": -0.67}, {"member": "CoSi(100)", "rev-vdW-DF2": -0.08, "r²SCAN+rVV10": -0.07, "optB88-vdW": -0.09, "RPBE": -0.1}, {"member": "CoSi₂(110)", "rev-vdW-DF2": -0.41, "r²SCAN+rVV10": -0.58, "optB88-vdW": -0.39, "RPBE": -0.48}, {"member": "CoSi₂(111)", "rev-vdW-DF2": -0.08, "r²SCAN+rVV10": -0.09, "optB88-vdW": -0.07, "RPBE": -0.09}, {"member": "CsCl-type RuSi(110)", "rev-vdW-DF2": -0.15, "r²SCAN+rVV10": -0.13, "optB88-vdW": -0.16, "RPBE": -0.09}, {"member": "Cu(111)", "rev-vdW-DF2": -0.08, "r²SCAN+rVV10": -0.11, "optB88-vdW": -0.07, "RPBE": -0.05}, {"member": "Ir(111)", "rev-vdW-DF2": -0.58, "r²SCAN+rVV10": -0.56, "optB88-vdW": -0.58, "RPBE": -0.52}, {"member": "IrAl(110)", "rev-vdW-DF2": -0.51, "r²SCAN+rVV10": -0.58, "optB88-vdW": -0.46, "RPBE": -0.48}, {"member": "IrSi(011)", "rev-vdW-DF2": 0.1, "r²SCAN+rVV10": -0.15, "optB88-vdW": 0.24, "RPBE": 0.09}, {"member": "MnP-type RhSi(011)", "rev-vdW-DF2": -0.15, "r²SCAN+rVV10": -0.33, "optB88-vdW": -0.12, "RPBE": -0.23}, {"member": "Mo(110)", "rev-vdW-DF2": -0.76, "r²SCAN+rVV10": -0.8, "optB88-vdW": -0.75, "RPBE": -0.71}, {"member": "Mo₃Si(110)", "rev-vdW-DF2": -0.07, "r²SCAN+rVV10": -0.11, "optB88-vdW": 0.0, "RPBE": -0.01}, {"member": "Mo₅Si₃(110)", "rev-vdW-DF2": -0.66, "r²SCAN+rVV10": -0.67, "optB88-vdW": -0.67, "RPBE": -0.64}, {"member": "NiAl(100)", "rev-vdW-DF2": -0.63, "r²SCAN+rVV10": -0.63, "optB88-vdW": -0.68, "RPBE": -0.6}, {"member": "NiAl(110)", "rev-vdW-DF2": -0.17, "r²SCAN+rVV10": -0.19, "optB88-vdW": -0.14, "RPBE": -0.14}, {"member": "NiSi(010)", "rev-vdW-DF2": -0.47, "r²SCAN+rVV10": -0.54, "optB88-vdW": -0.48, "RPBE": -0.41}, {"member": "NiSi(111)", "rev-vdW-DF2": -0.83, "r²SCAN+rVV10": -0.88, "optB88-vdW": -0.91, "RPBE": -0.84}, {"member": "NiSi₂(111)", "rev-vdW-DF2": -0.51, "r²SCAN+rVV10": -0.55, "optB88-vdW": -0.55, "RPBE": -0.57}, {"member": "Ni₂Al₃(10-11)", "rev-vdW-DF2": -1.06, "r²SCAN+rVV10": -1.18, "optB88-vdW": -1.14, "RPBE": -0.98}, {"member": "Pt(111)", "rev-vdW-DF2": -0.48, "r²SCAN+rVV10": -0.43, "optB88-vdW": -0.45, "RPBE": -0.45}, {"member": "PtSi(011)", "rev-vdW-DF2": -0.27, "r²SCAN+rVV10": -0.3, "optB88-vdW": -0.26, "RPBE": -0.23}, {"member": "Rh(100)", "rev-vdW-DF2": -0.41, "r²SCAN+rVV10": -0.43, "optB88-vdW": -0.39, "RPBE": -0.34}, {"member": "Rh(111)", "rev-vdW-DF2": -0.59, "r²SCAN+rVV10": -0.6, "optB88-vdW": -0.56, "RPBE": -0.52}, {"member": "Rh(211)", "rev-vdW-DF2": -0.55, "r²SCAN+rVV10": -0.54, "optB88-vdW": -0.54, "RPBE": -0.53}, {"member": "RhAl(110)", "rev-vdW-DF2": -0.19, "r²SCAN+rVV10": -0.31, "optB88-vdW": -0.18, "RPBE": -0.12}, {"member": "Ru(0001)", "rev-vdW-DF2": -0.6, "r²SCAN+rVV10": -0.63, "optB88-vdW": -0.57, "RPBE": -0.51}, {"member": "RuAl(100)", "rev-vdW-DF2": -0.69, "r²SCAN+rVV10": -0.57, "optB88-vdW": -0.78, "RPBE": -0.81}, {"member": "RuAl(110)", "rev-vdW-DF2": -0.91, "r²SCAN+rVV10": -1.1, "optB88-vdW": -0.86, "RPBE": -0.86}, {"member": "hexagonal MoSi₂(10-11)", "rev-vdW-DF2": -0.69, "r²SCAN+rVV10": -0.86, "optB88-vdW": -0.69, "RPBE": -0.69}, {"member": "tetragonal MoSi₂(110)", "rev-vdW-DF2": -0.72, "r²SCAN+rVV10": -0.68, "optB88-vdW": -0.75, "RPBE": -0.69}, {"member": "tetragonal MoSi₂(112)", "note": "P* moves distant atoms of the slab by up to 0.44 Å, so its energy may include a change of the face itself.", "rev-vdW-DF2": -0.8, "r²SCAN+rVV10": -0.86, "optB88-vdW": -0.79, "RPBE": -0.82}, {"member": "β-Mo₂N(001)", "note": "PH* had the program's warning on its electronic state: density in vacuum.", "rev-vdW-DF2": -0.55, "r²SCAN+rVV10": -0.56, "optB88-vdW": -0.49, "RPBE": -0.46}, {"member": "δ-Ni₂Si(100)", "note": "P* moves an atom of the slab by 0.76 Å, so it doesn't simply lie on the face as that was cut.", "rev-vdW-DF2": -0.37, "r²SCAN+rVV10": -0.34, "optB88-vdW": -0.34, "RPBE": -0.53}, {"member": "η₂-CuAl(001)", "rev-vdW-DF2": -0.49, "r²SCAN+rVV10": -0.47, "optB88-vdW": -0.53, "RPBE": -0.44}, {"member": "θ-CuAl₂(001)", "rev-vdW-DF2": -0.35, "r²SCAN+rVV10": -0.24, "optB88-vdW": -0.42, "RPBE": -0.4}, {"member": "θ-CuAl₂(101)", "rev-vdW-DF2": -0.3, "r²SCAN+rVV10": -0.32, "optB88-vdW": -0.23, "RPBE": -0.25}], "agreement": {"margin": 0.05, "all methods but RPBE": {"on_each_member's_sign": {"agree": 35, "disagree": 1, "too_close_to_tell": 1}, "on_each_pair's_order": {"agree": 515, "disagree": 20, "too_close_to_tell": 131}}, "all methods": {"on_each_member's_sign": {"agree": 34, "disagree": 1, "too_close_to_tell": 2}, "on_each_pair's_order": {"agree": 493, "disagree": 31, "too_close_to_tell": 142}}, "r²SCAN+rVV10 against rev-vdW-DF2": {"on_each_member's_sign": {"agree": 36, "disagree": 1}, "on_each_pair's_order": {"agree": 535, "disagree": 11, "too_close_to_tell": 120}, "mean_difference": -0.0332, "mean_absolute_difference_as_percent_of_the_mean_size": 13.1, "mean_absolute_difference_in_changes_between_members_as_percent_of_their_mean_size": 28.8}, "optB88-vdW against rev-vdW-DF2": {"on_each_member's_sign": {"agree": 36, "disagree": 0, "too_close_to_tell": 1}, "on_each_pair's_order": {"agree": 574, "disagree": 0, "too_close_to_tell": 92}, "mean_difference": 0.00649, "mean_absolute_difference_as_percent_of_the_mean_size": 7.3, "mean_absolute_difference_in_changes_between_members_as_percent_of_their_mean_size": 16.2}, "RPBE against rev-vdW-DF2": {"on_each_member's_sign": {"agree": 35, "disagree": 0, "too_close_to_tell": 2}, "on_each_pair's_order": {"agree": 546, "disagree": 8, "too_close_to_tell": 112}, "mean_difference": 0.0184, "mean_absolute_difference_as_percent_of_the_mean_size": 10.8, "mean_absolute_difference_in_changes_between_members_as_percent_of_their_mean_size": 20.2}}}, {"quantity": "the barrier, as the rise from the reactants to the highest of them, the top and the products, in eV", "methods_and_checks": ["Plane-wave PAW DFT. rev-vdW-DF2 made the structures and vibrations, from starts that learned potentials proposed, and r²SCAN+rVV10, optB88-vdW and RPBE are single points on those structures. optB88-vdW is close kin to rev-vdW-DF2, so their agreement shows little, and RPBE has no dispersion, so it binds large fragments too weakly. A star marks what is adsorbed. Each fragment is alone in its cell on a clean face, where a film that grows is crowded and rough. Energies are electronic, with no zero-point energy unless they say so. Against 15 barriers of small molecules on Ru, Rh, Ir and NiAl, derived from measurements (three are those of functionals that match molecular beams, one of them RPBE), the mean absolute error was 0.41 eV (46% of the mean size) in rev-vdW-DF2, 0.50 (55%) in r²SCAN+rVV10, 0.35 (39%) in optB88-vdW and 0.16 (18%) in RPBE. On average rev-vdW-DF2 put the 7 from the gas 0.56 eV (77%) too low, the 5 splittings on the surface 0.29 eV (31%) too low and the 3 recombinations 0.28 eV (22%) too high. In rev-vdW-DF2, 29 differences between them of over 0.2 eV (0.87 on average) were 58% off, and 86% had the right sign. So rev-vdW-DF2 missed our pass mark (0.2 eV and 25%, with differences under 50% off and 85% right in sign). RPBE met it. Trends between faces are barely tested. No measured case had a halogen, a precursor or a large ligand, or was on Mo or a silicide."], "members": [{"member": "Co(0001)", "note": "On the lowest proposed path DFT couldn't converge this step's saddle, so the barrier is only an estimate, which may be too high or too low. ", "rev-vdW-DF2": 0.19, "r²SCAN+rVV10": 0.11, "optB88-vdW": 0.17, "RPBE": 0.14}, {"member": "CoAl(110)", "note": "The saddle's mode hardly changes the reacting P–H distance, so it's mainly another motion, such as a turn, a slide or an approach to the slab.", "rev-vdW-DF2": 0.42, "r²SCAN+rVV10": 0.57, "optB88-vdW": 0.4, "RPBE": 0.39}, {"member": "CoSi(100)", "rev-vdW-DF2": 0.01, "r²SCAN+rVV10": 0.03, "optB88-vdW": 0.01, "RPBE": 0.02}, {"member": "CoSi₂(110)", "rev-vdW-DF2": 0.24, "r²SCAN+rVV10": 0.33, "optB88-vdW": 0.25, "RPBE": 0.24}, {"member": "CoSi₂(111)", "rev-vdW-DF2": 0.62, "r²SCAN+rVV10": 0.71, "optB88-vdW": 0.63, "RPBE": 0.64}, {"member": "CsCl-type RuSi(110)", "rev-vdW-DF2": 0.01, "r²SCAN+rVV10": 0.03, "optB88-vdW": 0.02, "RPBE": 0.03}, {"member": "Cu(111)", "rev-vdW-DF2": 0.41, "r²SCAN+rVV10": 0.47, "optB88-vdW": 0.45, "RPBE": 0.43}, {"member": "Ir(111)", "note": "The saddle's mode hardly changes the reacting P–H distance, so it's mainly another motion, such as a turn, a slide or an approach to the slab.", "rev-vdW-DF2": 0.4, "r²SCAN+rVV10": 0.48, "optB88-vdW": 0.4, "RPBE": 0.42}, {"member": "IrAl(110)", "note": "The saddle's mode hardly changes the reacting P–H distance, so it's mainly another motion, such as a turn, a slide or an approach to the slab.", "rev-vdW-DF2": 0.51, "r²SCAN+rVV10": 0.55, "optB88-vdW": 0.49, "RPBE": 0.53}, {"member": "IrSi(011)", "rev-vdW-DF2": 0.33, "r²SCAN+rVV10": 0.4, "optB88-vdW": 0.3, "RPBE": 0.35}, {"member": "MnP-type RhSi(011)", "rev-vdW-DF2": 0.48, "r²SCAN+rVV10": 0.44, "optB88-vdW": 0.56, "RPBE": 0.56}, {"member": "Mo(110)", "rev-vdW-DF2": 0.16, "r²SCAN+rVV10": 0.22, "optB88-vdW": 0.17, "RPBE": 0.2}, {"member": "Mo₃Si(110)", "rev-vdW-DF2": 0.19, "r²SCAN+rVV10": 0.23, "optB88-vdW": 0.2, "RPBE": 0.21}, {"member": "Mo₅Si₃(110)", "rev-vdW-DF2": 0.17, "r²SCAN+rVV10": 0.2, "optB88-vdW": 0.2, "RPBE": 0.18}, {"member": "NiAl(100)", "rev-vdW-DF2": 0.74, "r²SCAN+rVV10": 0.88, "optB88-vdW": 0.74, "RPBE": 0.75}, {"member": "NiAl(110)", "rev-vdW-DF2": 0.33, "r²SCAN+rVV10": 0.38, "optB88-vdW": 0.36, "RPBE": 0.33}, {"member": "NiSi(010)", "rev-vdW-DF2": 0.14, "r²SCAN+rVV10": 0.21, "optB88-vdW": 0.17, "RPBE": 0.17}, {"member": "NiSi(111)", "rev-vdW-DF2": 0.19, "r²SCAN+rVV10": 0.26, "optB88-vdW": 0.19, "RPBE": 0.24}, {"member": "NiSi₂(111)", "rev-vdW-DF2": 0.16, "r²SCAN+rVV10": 0.16, "optB88-vdW": 0.17, "RPBE": 0.15}, {"member": "Ni₂Al₃(10-11)", "rev-vdW-DF2": 0.28, "r²SCAN+rVV10": 0.3, "optB88-vdW": 0.27, "RPBE": 0.4}, {"member": "Pt(111)", "note": "The saddle's mode hardly changes the reacting P–H distance, so it's mainly another motion, such as a turn, a slide or an approach to the slab.", "rev-vdW-DF2": 0.52, "r²SCAN+rVV10": 0.63, "optB88-vdW": 0.52, "RPBE": 0.53}, {"member": "PtSi(011)", "rev-vdW-DF2": 0.58, "r²SCAN+rVV10": 0.61, "optB88-vdW": 0.61, "RPBE": 0.57}, {"member": "Rh(100)", "note": "The saddle's mode hardly changes the reacting P–H distance, so it's mainly another motion, such as a turn, a slide or an approach to the slab.", "rev-vdW-DF2": 0.59, "r²SCAN+rVV10": 0.63, "optB88-vdW": 0.61, "RPBE": 0.62}, {"member": "Rh(111)", "note": "The saddle's mode hardly changes the reacting P–H distance, so it's mainly another motion, such as a turn, a slide or an approach to the slab.", "rev-vdW-DF2": 0.32, "r²SCAN+rVV10": 0.37, "optB88-vdW": 0.32, "RPBE": 0.33}, {"member": "Rh(211)", "rev-vdW-DF2": 0.18, "r²SCAN+rVV10": 0.22, "optB88-vdW": 0.19, "RPBE": 0.19}, {"member": "RhAl(110)", "rev-vdW-DF2": 0.25, "r²SCAN+rVV10": 0.27, "optB88-vdW": 0.28, "RPBE": 0.3}, {"member": "Ru(0001)", "rev-vdW-DF2": 0.12, "r²SCAN+rVV10": 0.19, "optB88-vdW": 0.14, "RPBE": 0.14}, {"member": "RuAl(100)", "rev-vdW-DF2": 0.12, "r²SCAN+rVV10": 0.23, "optB88-vdW": 0.1, "RPBE": 0.11}, {"member": "RuAl(110)", "rev-vdW-DF2": 0.31, "r²SCAN+rVV10": 0.3, "optB88-vdW": 0.32, "RPBE": 0.37}, {"member": "hexagonal MoSi₂(10-11)", "rev-vdW-DF2": 0.02, "r²SCAN+rVV10": 0.0, "optB88-vdW": 0.0, "RPBE": 0.0}, {"member": "tetragonal MoSi₂(110)", "note": "The saddle's mode hardly changes the reacting P–H distance, so it's mainly another motion, such as a turn, a slide or an approach to the slab.", "rev-vdW-DF2": 0.19, "r²SCAN+rVV10": 0.21, "optB88-vdW": 0.18, "RPBE": 0.18}, {"member": "tetragonal MoSi₂(112)", "note": "P* moves distant atoms of the slab by up to 0.44 Å, so its energy may include a change of the face itself. The top moves distant atoms of the slab by up to 0.44 Å, so its energy may include a change of the face itself. ", "rev-vdW-DF2": 0.16, "r²SCAN+rVV10": 0.18, "optB88-vdW": 0.23, "RPBE": 0.18}, {"member": "β-Mo₂N(001)", "note": "The saddle's mode hardly changes the reacting P–H distance, so it's mainly another motion, such as a turn, a slide or an approach to the slab. PH* had the program's warning on its electronic state: density in vacuum.", "rev-vdW-DF2": 0.3, "r²SCAN+rVV10": 0.28, "optB88-vdW": 0.3, "RPBE": 0.31}, {"member": "δ-Ni₂Si(100)", "note": "P* moves an atom of the slab by 0.76 Å, so it doesn't simply lie on the face as that was cut.", "rev-vdW-DF2": 0.1, "r²SCAN+rVV10": 0.09, "optB88-vdW": 0.13, "RPBE": 0.04}, {"member": "η₂-CuAl(001)", "rev-vdW-DF2": 0.48, "r²SCAN+rVV10": 0.49, "optB88-vdW": 0.51, "RPBE": 0.59}, {"member": "θ-CuAl₂(001)", "rev-vdW-DF2": 0.33, "r²SCAN+rVV10": 0.51, "optB88-vdW": 0.33, "RPBE": 0.34}, {"member": "θ-CuAl₂(101)", "rev-vdW-DF2": 0.51, "r²SCAN+rVV10": 0.43, "optB88-vdW": 0.57, "RPBE": 0.53}], "agreement": {"margin": 0.05, "all methods but RPBE": {"on_each_member's_sign": {"agree": 34, "disagree": 0, "too_close_to_tell": 3}, "on_each_pair's_order": {"agree": 493, "disagree": 11, "too_close_to_tell": 162}}, "all methods": {"on_each_member's_sign": {"agree": 33, "disagree": 0, "too_close_to_tell": 4}, "on_each_pair's_order": {"agree": 476, "disagree": 17, "too_close_to_tell": 173}}, "r²SCAN+rVV10 against rev-vdW-DF2": {"on_each_member's_sign": {"agree": 34, "disagree": 0, "too_close_to_tell": 3}, "on_each_pair's_order": {"agree": 512, "disagree": 7, "too_close_to_tell": 147}, "mean_difference": 0.0416, "mean_absolute_difference_as_percent_of_the_mean_size": 18.6, "mean_absolute_difference_in_changes_between_members_as_percent_of_their_mean_size": 30.0}, "optB88-vdW against rev-vdW-DF2": {"on_each_member's_sign": {"agree": 34, "disagree": 0, "too_close_to_tell": 3}, "on_each_pair's_order": {"agree": 534, "disagree": 0, "too_close_to_tell": 132}, "mean_difference": 0.0116, "mean_absolute_difference_as_percent_of_the_mean_size": 6.6, "mean_absolute_difference_in_changes_between_members_as_percent_of_their_mean_size": 13.0}, "RPBE against rev-vdW-DF2": {"on_each_member's_sign": {"agree": 33, "disagree": 0, "too_close_to_tell": 4}, "on_each_pair's_order": {"agree": 532, "disagree": 0, "too_close_to_tell": 134}, "mean_difference": 0.0176, "mean_absolute_difference_as_percent_of_the_mean_size": 9.5, "mean_absolute_difference_in_changes_between_members_as_percent_of_their_mean_size": 17.7}}}]}